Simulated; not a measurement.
{"formula": "CdRh2O4", "space_group": "Fd-3m", "property": "electronic permittivity and Born charges", "method": {"name": "HSE06 perturbation theory, with the ions held, on the structure from r²SCAN", "program": "dft", "known_error": "In our tests of HSE06 on 19 crystals without moments, the electronic permittivity was typically 2% from the measured one, and at worst 35% too low."}, "notes": ["The indices and the reflectance, at normal incidence, hold well below the gap and above the vibrations, and the polarisability is by Clausius and Mossotti's relation.", "Tensors have x along a and y in the plane of a and b, and a Born tensor is that of the atom at its site's listed position, with a row for each direction of the field.", "The structure's stability wasn't tested in HSE06.", "The remaining notes are on the crystal's structure and ground state.", "The gap of an oxide of Zn, Cd, In or tetravalent Sn in r²SCAN is often half the real one."], "caution": "Some of these results are doubtful; see the notes after them.", "values": {"electronic_permittivity": 5.77, "refractive_index": 2.4, "principal_refractive_indices": [2.403, 2.403, 2.403], "birefringence": 0.0, "reflectance_below_the_gap": 0.17, "electronic_polarisability_Å3_per_formula_unit": 12.5, "electronic_permittivity_tensor": [[5.77, 0, 0], [0, 5.77, 0], [0, 0, 5.77]], "born_charges_e": [{"site": "Cd", "mean": 2.49}, {"site": "Rh", "mean": 2.76, "tensor": [[2.76, 0.92, 0.92], [0.92, 2.76, 0.92], [0.92, 0.92, 2.76]]}, {"site": "O", "mean": -2.0, "tensor": [[-2.0, 0.14, 0.14], [0.14, -2.0, 0.14], [0.14, 0.14, -2.0]]}]}, "structure": {"origin_choice": 2, "cell": {"a": 8.795}, "sites": [["Cd", "8a", 0.125, 0.125, 0.125], ["Rh", "16d", 0.5, 0.5, 0.5], ["O", "32e", 0.2679, 0.2679, 0.2679]], "relaxed_in": "r²SCAN", "starting_structure": "a measured one from the Crystallography Open Database"}, "ground_state": {"method": "r²SCAN", "program": "dft", "energy_above_hull_meV_per_atom": 0, "magnetic_order": "none"}, "notes_on_the_results": {"notes": ["Where the gap without exact exchange is narrow or closed, as it is here, HSE06's electronic permittivity can be far off."]}, "run_times": {"this_property": ["HSE06 single point (14 atoms, 4×4×4 k-mesh): 19 s on 16 vCPUs (AMD EPYC).", "HSE06 DFPT permittivity and Born charges with their ground state (14 atoms, 4×4×4 k-mesh, further k-points of its own for the field's response): 65 s on 16 vCPUs (AMD EPYC).", "Together these used 22 vCPU-minutes."]}}